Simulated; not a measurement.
{"formula": "Ti6InSb2", "space_group": "P-62m", "property": "optical response and colour of a metal", "method": {"name": "r²SCAN", "program": "dft", "known_error": "In our tests on 21 metals, its reflectance near 633 nm missed the measured one by 4 percentage points in the median, but by 19 to 28 in copper, TiN and AuAl₂, and in an earlier test by 38 in VN."}, "notes": ["The spectrum is that of independent particles, without local fields or spin–orbit coupling. The free electrons' damping isn't calculated, but taken as 0.1 eV. The transitions between bands are smeared by 0.1 eV, and their lifetimes, which would smooth peaks and dips, are left out.", "A reflectance is a flat surface's at normal incidence, and the colour is that of its mirror reflection in daylight. They and ε are means over polarisations. The film is free-standing and has that mean ε, and the sunlight is AM1.5G. The sphere is far smaller than the wavelength, and a value for a range is a mean over photon energy. The dip is the lowest clear local minimum from 390 to 750 nm, and its place is only rough.", "The lowest plasmon is taken as the first energy at which ε₁ rises through zero with an ε₂ under 2, or under 5 if that zero is sharp. The strongest peak of energy loss can lie far higher. Over 8 eV ε₁ often grazes zero, so the plasmon can be many eV wide, and another zero could have counted. Its energy hasn't been tested against measurement."], "values": {"unscreened_plasma_energy_of_free_electrons_eV": 1.98, "least_unscreened_plasma_energy_over_polarisations_eV": 1.36, "polarisation_of_plasmon_and_onset": "along c", "lowest_plasmon_eV": 16.48, "interband_onset_eV": null, "reflectance_percent": {"450 nm": 52, "550 nm": 48, "633 nm": 50, "650 nm": 52}, "permittivity_at_633_nm": {"ε1": -0.4, "ε2": 15}, "dip_in_reflectance": {"wavelength_nm": 520, "reflectance_percent": 47}, "interband_ε2": {"0.5 eV": 48, "0.75 eV": 42, "1 eV": 37, "1.25 eV": 38, "1.5 eV": 35, "2 eV": 15, "3 eV": 12, "5 eV": 8.9}, "plasmonic_quality_−ε1/ε2_at_633_nm": 0.03, "colour_CIELAB": {"L*": 75, "a*": 2, "b*": -3, "C*": 4}, "sunlight_absorbed_by_an_opaque_piece_percent": 44, "daylight_through_a_10_nm_film_percent": 28, "width_of_hyperbolic_range_eV": 0.0, "absorption_of_a_small_sphere_in_water_um2_per_um3": {"400 to 700 nm": 17, "700 to 1350 nm": 4.4}, "mean_interband_ε2_from_800_to_2500_nm": 39}, "structure": {"cell": {"a": 7.267, "c": 3.73}, "sites": [["Ti", "3f", 0.408, 0, 0], ["Ti", "3g", 0.7407, 0, 0.5], ["In", "1a", 0, 0, 0], ["Sb", "2d", "1/3", "2/3", 0.5]], "relaxed_in": "r²SCAN", "starting_structure": "a calculated one from the Open Quantum Materials Database"}, "ground_state": {"method": "r²SCAN", "program": "dft", "energy_above_hull_meV_per_atom": 95, "magnetic_order": "none"}, "notes_on_the_results": {"notes": ["The free electrons' plasma energy is 1.98 eV (1.4 across c and 2.8 along c). The plasmon is given for light polarised along c, where the crystal conducts best. That polarisation's ε₁ first rises through zero at 0.49 eV, but with an ε₂ of 46 that is too damped to count as a plasmon. The lowest zero that is sharp, or has little loss, is the plasmon at 16.48 eV.", "Up to 8 eV, the mean ε₂ of the transitions between bands has local peaks of 12 at 3.6 eV, 10 at 5.2 eV and 9.8 at 6.4 eV. For light polarised along c, the ε₂ of the transitions between bands is already over 1 at 0.3 eV, the lowest energy that is looked at, so no onset is given. A clear window, in which it stays under 1 just above the plasmon, is looked for only where the plasmon lies under 5 eV.", "At 633 nm, by axis, ε is −0.82 + 15i across c and 0.44 + 16i along c.", "Between 0.5 and 5 eV, a small sphere of it in water absorbs with its most prominent peak at 3.24 eV, where its cross-section for each volume is 38 μm² per μm³ and ε is −0.67 + 7.7i for the polarisation that absorbs most. The sphere's plasmon needs ε₁ near −3.5 and a small ε₂.", "From 2.59 eV to 2.84 eV, ε₁ is negative for one polarisation and positive for another, and that is the widest of several such stretches. But to count as hyperbolic it has to be larger in size than ε₂ in both, and no such range is 0.05 eV wide. Within that stretch it comes nearest at 2.66 eV, where ε is −2.0 + 17i across c and 1.8 + 16i along c."]}, "run_times": {"this_property": ["r²SCAN single point with independent-particle optics (9 atoms, 432 k-points, 138 bands, k·p interpolation between the k-points): 2.0 min on 4 vCPUs (Intel Xeon)."]}}